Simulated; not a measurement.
{"title": "Surface group's replacement, on hydroxylated rutile SnO₂(110), with 4.7 terminal OH and 4.7 bridging OH per nm²: phenol replaces a surface OH with OPh, releasing H₂O", "sort": "surface group's replacement", "process": "Steps of this sort occur in a surface's treatment before or during atomic layer deposition. These molecules and this surface are one of many combinations that were calculated for comparison, and need not be a working process.", "equation": "OH* + phenol → OPh* + H₂O", "notation": "A star marks what is bound to the surface.", "surface": "hydroxylated rutile SnO₂(110), with 4.7 terminal OH and 4.7 bridging OH per nm²", "molecules": ["phenol", "H₂O, water"], "series": [{"series": "on several surfaces: phenol replaces a surface OH with OPh, releasing H₂O", "what_changes": "the surface", "here": "hydroxylated rutile SnO₂(110), with 4.7 terminal OH and 4.7 bridging OH per nm²"}, {"series": "on hydroxylated rutile SnO₂(110), with 4.7 terminal OH and 4.7 bridging OH per nm²: HY replaces a surface OH with Y, releasing H₂O", "what_changes": "the molecule HY", "here": "phenol"}], "method": {"slab": "The slab was cut from the bulk crystal, with 4 trilayers, of which the lowest 2 are held. Water was split on it, at places that were sought with the learned potential PET-MAD and ranked in r²SCAN+rVV10. Its back has the same ending, which is held too. The cell has r²SCAN+rVV10's own lattice constants. Binding on this face changes with the number of layers. On the bare slab, split water is bound about 0.1 eV (6%) more weakly than with five or six. For this record DFT relaxed all but the 90 held atoms of the slab's 180 (Sn₄₈H₂₄O₁₀₈), in a periodic cell of 11.71 by 11.71 Å at 70° (1.29 nm²) that is 30 Å high.", "dft": "Plane-wave PAW DFT in our DFT code, with a cutoff of 540 eV (around which the plane waves fade out), the Γ point alone, Gaussian smearing of 0.01 eV and a dipole correction. Each gas is one molecule in a box, at the same cutoff. Structures were converged on r²SCAN+rVV10's own forces, to 0.03 eV/Å unless a doubt says otherwise, by our optimiser, in which a learned potential only chooses the next point. Each energy is then a single point with a search for lower electronic states, magnetic ones included. The values in HSE06-D3(BJ), rev-vdW-DF2 and RPBE are such single points on r²SCAN+rVV10's structures, and not those methods' own minima or saddles. RPBE has no dispersion term, so can put a state that dispersion binds, as it does a large adsorbed molecule, far too high.", "search": "Paths were searched with the potential PET-MAD (PET-MAD-S 1.6, learned from r²SCAN without spin), with D3(BJ) added. From 2 choices of reacting atoms it relaxed 219 poses with the bonds half made, tried to climb from 32 of them to saddles, and drove the bonds from 20 other starts, and found 20 paths, repeats included. The choices were of these sorts: in place of an OH bonded to one Sn, with the molecule's hydrogen going straight to the OH; in place of an OH bonded to one Sn, with the molecule's proton passed on by an OH bonded to two Sn. A second learned potential made 144 further searches for saddles and relaxed 200 poses of the adsorbed gas. 2 of the lowest paths were then tried in DFT. The record gives one that runs downhill from the gas if there is one, and otherwise the lowest, preferring those without side reactions. Each saddle has a negative curvature in DFT, and was followed down on both sides. A lower path, or another reaction altogether, may exist. Any barrier between the gas and the path's start wasn't searched for in DFT.", "zero_point_terms": "They are harmonic, from the vibrations of 11 atoms at and around the reacting bonds, with all the others held. Each is for r²SCAN+rVV10's own states, and needn't suit a method whose value is between others. None is given for a value whose free molecule isn't wholly among those atoms.", "warnings": "The optimiser's points go through the program's interface for dynamics, which can warn of a trajectory's energy whenever the search jumps to an unrelated structure. A real change of electronic state at a given structure shows against its single point, and is then listed as a doubt."}, "known_errors": ["This sort of step hasn't been checked against measurements. Where 17 of our saddles' energies from the gas were set against experiments, mostly for small molecules on silicon and metals, r²SCAN+rVV10 was off by 0.38 eV on average (70% of their mean size), and too low in 16. On the same structures the error was 0.30 eV (55%) in rev-vdW-DF2, 0.28 eV (51%) in RPBE.", "In 97 random steps of this kind, searched with one potential, a second search with twice the tries found a path more than 0.1 eV lower, or one with no barrier, in 16, where barriers averaged 0.9 eV. Three slower ones hadn't ended, and neither search can find a mechanism that wasn't among its routes.", "On our structures, mostly of non-metals, VASP's single points repeated 133 of r²SCAN+rVV10's barriers to 0.008 eV on average (1% of their mean size), and 159 reaction energies to 0.012 eV (1%). A finer k-mesh moved such values by under 0.01 eV on average (under 1%), and by 0.17 eV at most.", "Energies are electronic ones, extrapolated to no smearing, with no zero-point, thermal or entropy terms and no spin–orbit coupling. They hold for this slab and coverage, and the slab's size wasn't varied for this case."], "reacting_bonds": {"site_and_mechanism": "in place of an OH bonded to one Sn, with the molecule's hydrogen going straight to the OH", "bonds_to_form": ["H188–O174", "Sn144–O181"], "bonds_to_break": ["O181–H188"], "bonds_free_to_break_or_stay": ["Sn144–O174"]}, "outcome": "One saddle was found on the path.", "values": [{"quantity": "barrier", "definition": "The energy of the saddle less that of the path's start.", "eV": {"r²SCAN+rVV10": 1.23, "HSE06-D3(BJ)": 1.31, "rev-vdW-DF2": 1.14, "RPBE": 1.44}, "agreement": "The slab's 3 methods with dispersion span 0.17 eV, or 14% of r²SCAN+rVV10's value.", "zero_point_term_to_add_eV": {"r²SCAN+rVV10": -0.09}}, {"quantity": "saddle's energy from the gas", "definition": "The energy of the saddle less that of the reactants apart. It's negative where the saddle lies below the gas's level.", "eV": {"r²SCAN+rVV10": 0.35, "HSE06-D3(BJ)": 0.38, "rev-vdW-DF2": 0.37, "RPBE": 1.53}, "agreement": "The slab's 3 methods with dispersion agree on the sign, and span 0.03 eV, or 9% of r²SCAN+rVV10's value. RPBE, without dispersion, has the same sign as r²SCAN+rVV10."}, {"quantity": "reverse barrier", "definition": "The energy of the saddle less that of the path's end.", "eV": {"r²SCAN+rVV10": 1.05, "HSE06-D3(BJ)": 1.16, "rev-vdW-DF2": 0.92, "RPBE": 0.99}, "agreement": "The slab's 3 methods with dispersion span 0.24 eV, or 23% of r²SCAN+rVV10's value.", "zero_point_term_to_add_eV": {"r²SCAN+rVV10": -0.06}}, {"quantity": "largest rise", "definition": "Each method's own largest rise from one state to a later one, between the reactants and the products, among the states that it calculated. In r²SCAN+rVV10 it's from the path's start to the saddle.", "eV": {"r²SCAN+rVV10": 1.23, "HSE06-D3(BJ)": 1.31, "rev-vdW-DF2": 1.14, "RPBE": 1.53}, "agreement": "The slab's 3 methods with dispersion span 0.17 eV, or 14% of r²SCAN+rVV10's value.", "zero_point_term_to_add_eV": {"r²SCAN+rVV10": -0.09}}, {"quantity": "adsorption energy", "definition": "The energy of the path's start less that of the reactants apart. It's negative where the gas binds, before it reacts. Only places near the reacting sites were searched.", "eV": {"r²SCAN+rVV10": -0.88, "HSE06-D3(BJ)": -0.94, "rev-vdW-DF2": -0.77, "RPBE": 0.09}, "agreement": "The slab's 3 methods with dispersion agree on the sign, and span 0.17 eV, or 19% of r²SCAN+rVV10's value. RPBE, without dispersion, has the opposite sign to r²SCAN+rVV10."}, {"quantity": "reaction energy", "definition": "The energy of the products apart less that of the reactants apart. It's negative where the step releases energy. The surface after was relaxed from this path's end, and may not be in its lowest form.", "eV": {"r²SCAN+rVV10": 0.05, "HSE06-D3(BJ)": -0.07, "rev-vdW-DF2": 0.1, "RPBE": 0.77}, "agreement": "The slab's 3 methods with dispersion disagree on the sign, and span 0.17 eV. RPBE, without dispersion, has the same sign as r²SCAN+rVV10."}, {"quantity": "reaction energy to the lowest product found", "definition": "The same equation's energy, to the lowest product of a separate search over sites and conformers, which a learned potential proposed and DFT relaxed. No path to that product was calculated. This case's series take this value. Its route or site, before it relaxed: in place of an OH bonded to one Sn, with the molecule's proton passed on by an OH bonded to two Sn. In it Sn144 is bonded to O181, O135, O126, O138, O151 and O154; O161 is bonded to H188, Sn147 and Sn150; O181 is bonded to C182 and Sn144; H188 is bonded to O161.", "eV": {"r²SCAN+rVV10": -0.04, "HSE06-D3(BJ)": -0.14, "rev-vdW-DF2": -0.01, "RPBE": 0.52}, "agreement": "The slab's 3 methods with dispersion agree on the sign, and span 0.13 eV. RPBE, without dispersion, has the opposite sign to r²SCAN+rVV10."}, {"quantity": "reaction energy before anything leaves", "definition": "The energy of the path's end less that of the reactants apart.", "eV": {"r²SCAN+rVV10": -0.7, "HSE06-D3(BJ)": -0.78, "rev-vdW-DF2": -0.55, "RPBE": 0.54}, "agreement": "The slab's 3 methods with dispersion agree on the sign, and span 0.23 eV, or 33% of r²SCAN+rVV10's value. RPBE, without dispersion, has the opposite sign to r²SCAN+rVV10."}, {"quantity": "desorption energy of what leaves", "definition": "The energy of the products apart less that of the path's end. It includes the surface's relaxation afterwards, and no barrier to it was searched for.", "eV": {"r²SCAN+rVV10": 0.74, "HSE06-D3(BJ)": 0.71, "rev-vdW-DF2": 0.65, "RPBE": 0.23}, "agreement": "The slab's 3 methods with dispersion agree on the sign, and span 0.09 eV, or 12% of r²SCAN+rVV10's value. RPBE, without dispersion, has the same sign as r²SCAN+rVV10.", "zero_point_term_to_add_eV": {"r²SCAN+rVV10": -0.11}}], "rate_constants": {"about": "log₁₀ of rates in s⁻¹ over one saddle at one site, by harmonic transition-state theory. Each takes its method's energies, and r²SCAN+rVV10's quantum vibrations of the atoms that the zero-point terms cover, with those under 50 cm⁻¹ raised to that. The spread is that of the methods with dispersion. It isn't the whole error, since tunnelling, other paths, anharmonic motion and the other atoms' entropy are left out. None is given where a barrier is too low for the theory, or from a molecule that the method binds by under 3kT. They haven't been checked against measurements, and aren't rates of growth or etching.", "tables": [{"of": "From the path's start over the saddle. The molecule can desorb instead, so this doesn't rank gases by how readily they react.", "rates": [{"celsius": 100, "log10_per_second": {"r²SCAN+rVV10": -2.6, "HSE06-D3(BJ)": -3.7, "rev-vdW-DF2": -1.4, "RPBE": null}, "spread_in_decades": 2.3}, {"celsius": 200, "log10_per_second": {"r²SCAN+rVV10": 0.7, "HSE06-D3(BJ)": -0.2, "rev-vdW-DF2": 1.6, "RPBE": null}, "spread_in_decades": 1.8}, {"celsius": 300, "log10_per_second": {"r²SCAN+rVV10": 2.8, "HSE06-D3(BJ)": 2.1, "rev-vdW-DF2": 3.6, "RPBE": null}, "spread_in_decades": 1.5}, {"celsius": 400, "log10_per_second": {"r²SCAN+rVV10": 4.3, "HSE06-D3(BJ)": 3.7, "rev-vdW-DF2": 5.0, "RPBE": null}, "spread_in_decades": 1.3}]}, {"of": "Backwards from the path's end over the saddle. The molecule can desorb instead, so this doesn't rank gases by how readily they react.", "rates": [{"celsius": 100, "log10_per_second": {"r²SCAN+rVV10": -1.0, "HSE06-D3(BJ)": -2.5, "rev-vdW-DF2": 0.7, "RPBE": -0.2}, "spread_in_decades": 3.2}, {"celsius": 200, "log10_per_second": {"r²SCAN+rVV10": 1.8, "HSE06-D3(BJ)": 0.6, "rev-vdW-DF2": 3.2, "RPBE": null}, "spread_in_decades": 2.6}, {"celsius": 300, "log10_per_second": {"r²SCAN+rVV10": 3.6, "HSE06-D3(BJ)": 2.6, "rev-vdW-DF2": 4.7, "RPBE": null}, "spread_in_decades": 2.1}, {"celsius": 400, "log10_per_second": {"r²SCAN+rVV10": 4.8, "HSE06-D3(BJ)": 4.0, "rev-vdW-DF2": 5.8, "RPBE": null}, "spread_in_decades": 1.8}]}]}, "states": {"about": "All of these are r²SCAN+rVV10's, unless a key names another method. An atom's number is its place in the cell, and a bonded neighbour is any atom within about 1.3 times the sum of the covalent radii, which at a saddle can be a mere contact. Energies count from the surface before the step, with any arriving gas far away. An imaginary wavenumber is from DFT's curvature along a direction that the optimiser's model gave, so its size is a lower limit. Stiff vibrations are the harmonic ones above 1300 cm⁻¹, of the atoms around the reacting bonds alone. A slab's gap and edges are those of the whole thin slab at its k-points, surface states and underside included, so they aren't the material's own. Where a molecule has no bound empty level, its LUMO is a state of its box. The dipole is the whole cell's, and is positive where its positive end is on top.", "in_order": [{"state": "the surface before the step", "is": "a minimum", "lengths_Å": {"Sn144–O174": 2.02}, "stiff_vibrations_per_cm": [3735], "bonded_neighbours_Å": {"Sn144": "O174 2.02, O126 2.06, O138 2.07, O135 2.08, O151 2.09, O154 2.09", "O174": "H175 0.97, Sn144 2.02"}, "bader_charges_e": {"Sn144": 2.6, "O174": -1.24}, "gap_eV": {"r²SCAN+rVV10": 2.29, "HSE06-D3(BJ)": 3.39}, "band_edges_from_the_vacuum_eV": {"r²SCAN+rVV10": {"highest_filled": -7.49, "lowest_empty": -5.2}, "HSE06-D3(BJ)": {"highest_filled": -8.39, "lowest_empty": -4.99}}, "dipole_e_Å": 0.0}, {"state": "the arriving gas", "is": "a molecule of C₆H₆O", "lengths_Å": {"O181–H188": 0.96}, "stiff_vibrations_per_cm": [1321, 1420, 3810], "bonded_neighbours_Å": {"O181": "H188 0.96, C182 1.36", "H188": "O181 0.96"}, "bader_charges_e": {"O181": -1.15, "H188": 0.58}, "homo_lumo_gap_eV": {"r²SCAN+rVV10": 4.66, "HSE06-D3(BJ)": 5.45}}, {"state": "the path's start", "is": "a minimum", "energy_eV": -0.88, "lengths_Å": {"H188–O174": 1.65, "Sn144–O181": 3.94, "O181–H188": 0.99, "Sn144–O174": 2.05}, "stiff_vibrations_per_cm": [1323, 1519, 3176, 3570], "bonded_neighbours_Å": {"Sn144": "O174 2.05, O126 2.06, O138 2.06, O151 2.08, O135 2.08, O154 2.09", "O174": "H175 0.98, Sn144 2.05", "O181": "H188 0.99, C182 1.36", "H188": "O181 0.99"}, "bader_charges_e": {"Sn144": 2.6, "O174": -1.25, "O181": -1.23, "H188": 0.64, "sum over the atoms from the gas": 0.0}, "gap_eV": {"r²SCAN+rVV10": 0.41, "HSE06-D3(BJ)": 1.08}, "dipole_e_Å": -0.15}, {"state": "the saddle", "is": "a saddle", "energy_eV": 0.35, "lengths_Å": {"H188–O174": 1.08, "Sn144–O181": 2.58, "O181–H188": 1.31, "Sn144–O174": 2.58}, "angles_deg": {"O181–H188–O174": 155, "Sn144–O174–H188": 77, "H188–O181–Sn144": 74, "O174–Sn144–O181": 54}, "imaginary_wavenumber_per_cm": 168, "stiff_vibrations_per_cm": [1601, 1906, 3472], "bonded_neighbours_Å": {"Sn144": "O138 2.03, O151 2.06, O154 2.09, O135 2.09, O126 2.12", "O174": "H175 0.98, H188 1.08", "O181": "C182 1.35", "H188": "O174 1.08"}, "bader_charges_e": {"Sn144": 2.55, "O174": -1.29, "O181": -1.25, "H188": 0.65}, "gap_eV": {"r²SCAN+rVV10": 0.28, "HSE06-D3(BJ)": 0.8}, "dipole_e_Å": -0.09}, {"state": "the path's end", "is": "a minimum", "energy_eV": -0.7, "lengths_Å": {"H188–O174": 0.99, "Sn144–O181": 2.07, "O181–H188": 1.65, "Sn144–O174": 4.03}, "stiff_vibrations_per_cm": [1637, 3214, 3823], "bonded_neighbours_Å": {"Sn144": "O138 2.06, O135 2.06, O181 2.07, O151 2.08, O126 2.08, O154 2.08", "O174": "H175 0.96, H188 0.99", "O181": "C182 1.38, Sn144 2.07", "H188": "O174 0.99"}, "bader_charges_e": {"Sn144": 2.6, "O174": -1.2, "O181": -1.26, "H188": 0.64}, "gap_eV": {"r²SCAN+rVV10": 0.79, "HSE06-D3(BJ)": 1.39}, "dipole_e_Å": -0.03}, {"state": "the surface after the step", "is": "a minimum", "lengths_Å": {"Sn144–O181": 2.05}, "bonded_neighbours_Å": {"Sn144": "O181 2.05, O135 2.07, O138 2.07, O126 2.07, O151 2.08, O154 2.09", "O181": "C182 1.38, Sn144 2.05"}, "bader_charges_e": {"Sn144": 2.6, "O181": -1.25}, "gap_eV": {"r²SCAN+rVV10": 0.57, "HSE06-D3(BJ)": 1.17}, "band_edges_from_the_vacuum_eV": {"r²SCAN+rVV10": {"highest_filled": -5.91, "lowest_empty": -5.34}, "HSE06-D3(BJ)": {"highest_filled": -6.33, "lowest_empty": -5.16}}, "dipole_e_Å": -0.11}, {"state": "the leaving gas", "is": "a molecule of H₂O", "lengths_Å": {"H188–O174": 0.96}, "stiff_vibrations_per_cm": [1642, 3810, 3912], "bonded_neighbours_Å": {"O174": "H175 0.96, H188 0.96", "H188": "O174 0.96"}, "bader_charges_e": {"O174": -1.13, "H188": 0.57}, "homo_lumo_gap_eV": {"r²SCAN+rVV10": 7.22, "HSE06-D3(BJ)": 7.97}}]}, "structures": {"about": "Positions in Å of the reacting groups and the atoms that hold them, with the vacuum along +z. The slab is periodic in its plane, so two bonded atoms may be printed a cell apart. The minima and saddles are r²SCAN+rVV10's.", "the path's start": "O126 5.98 8.19 16.45; O135 3.83 8.45 18.25; O138 6.46 10.28 18.34; Sn144 5.89 8.30 18.51; O151 5.35 6.29 18.64; O154 7.96 8.13 18.69; O174 5.47 8.66 20.48; H175 4.76 8.04 20.73; O181 7.56 8.54 22.07; C182 7.82 7.26 22.45; C183 9.15 6.90 22.70; C184 9.45 5.60 23.08; C185 8.44 4.65 23.21; C186 7.12 5.02 22.96; C187 6.81 6.32 22.59; H188 6.69 8.57 21.59; H189 9.92 7.65 22.60; H190 10.48 5.33 23.28; H191 8.68 3.64 23.51; H192 6.33 4.29 23.06; H193 5.78 6.60 22.39", "the saddle": "O126 5.97 8.20 16.50; O135 3.87 8.45 18.30; O138 6.42 10.24 18.50; Sn144 5.92 8.27 18.62; O151 5.36 6.30 18.74; O154 8.00 8.13 18.50; O174 4.72 8.91 20.81; H175 4.09 8.18 20.96; O181 6.96 8.29 20.98; C182 7.30 7.25 21.78; C183 8.61 7.16 22.26; C184 8.99 6.07 23.03; C185 8.07 5.07 23.34; C186 6.76 5.18 22.89; C187 6.37 6.26 22.12; H188 5.70 8.64 21.14; H189 9.32 7.94 22.00; H190 10.01 6.00 23.39; H191 8.38 4.21 23.93; H192 6.04 4.41 23.13; H193 5.36 6.32 21.73", "the path's end": "O126 5.97 8.19 16.48; O135 3.89 8.47 18.45; O138 6.43 10.25 18.37; Sn144 5.94 8.26 18.56; O151 5.35 6.28 18.66; O154 8.02 8.13 18.59; O174 4.17 9.70 21.89; H175 3.41 9.12 22.01; O181 6.10 8.45 20.61; C182 6.62 7.48 21.44; C183 7.94 7.57 21.87; C184 8.46 6.59 22.71; C185 7.68 5.52 23.12; C186 6.36 5.45 22.70; C187 5.82 6.42 21.87; H188 4.87 9.11 21.50; H189 8.58 8.38 21.53; H190 9.50 6.67 23.04; H191 8.09 4.75 23.76; H192 5.73 4.62 23.02; H193 4.79 6.37 21.53"}, "run_times": ["search for the step's paths with the learned potential PET-MAD and D3(BJ) (193 atoms): 8,938 s on 16 vCPUs (AMD EPYC).", "first guesses at the step's saddles with the learned potential PET-MAD and D3(BJ) (193 atoms): 531 s on 16 vCPUs (Intel Xeon).", "searches for saddles and their ends with a learned potential, and not DFT, 3 runs (193 atoms): 20 to 318 s each on one shared H100.", "turning groups about their bonds, with no energies: 5 s on 4 vCPUs (AMD EPYC).", "relaxations with a learned potential, and not DFT, 2 runs (190 to 193 atoms): 38 to 44 s each on one shared H100.", "checks of the proposed structures with the learned potential PET-MAD and D3(BJ), 2 runs (193 atoms): 68 to 246 s each on 8 vCPUs (AMD EPYC, Intel Xeon).", "r²SCAN+rVV10 relaxation in our DFT code, with the learned potential PET-MAD choosing the steps, 10 runs (180 to 193 atoms): 63 to 289 s each on 16 vCPUs (AMD EPYC, Intel Xeon).", "r²SCAN+rVV10 single point in our DFT code, with a search for lower electronic states, 13 runs (180 to 193 atoms): 94 to 344 s each on 16 vCPUs (AMD EPYC, AMD EPYC 9755, Intel Xeon, Intel Xeon 6975P-C, Intel Xeon Platinum 8488C).", "r²SCAN+rVV10 relaxation of a molecule in our DFT code, with the learned potential PET-MAD choosing the steps, 2 runs (3 to 13 atoms): 19 to 36 s each on 8 vCPUs (AMD EPYC, Intel Xeon).", "r²SCAN+rVV10 single point of a molecule in our DFT code, with a search for lower electronic states, 2 runs (3 to 13 atoms): 20 to 88 s each on 8 vCPUs (AMD EPYC 9755).", "r²SCAN+rVV10 search for saddles and their ends in our DFT code, with the learned potential PET-MAD choosing the steps (193 atoms): 1,210 s on 16 vCPUs (AMD EPYC).", "search for the lowest product with the learned potential PET-MAD and D3(BJ) (193 atoms): 740 s on 16 vCPUs (AMD EPYC).", "rev-vdW-DF2 single point in our DFT code, with a search for lower electronic states, 2 runs (180 to 190 atoms): 75 to 115 s each on 16 vCPUs (AMD EPYC, AMD EPYC 9755).", "RPBE single point in our DFT code, with a search for lower electronic states, 2 runs (180 to 190 atoms): 83 to 93 s each on 16 vCPUs (Intel Xeon 6975P-C, Intel Xeon Platinum 8488C).", "HSE06-D3(BJ) single point in our DFT code, with a search for lower electronic states (190 atoms): 20 s on one H100.", "rev-vdW-DF2 single point of a molecule in our DFT code, with a search for lower electronic states, 2 runs (3 to 13 atoms): 30 to 60 s each on 8 vCPUs (Intel Xeon).", "RPBE single point of a molecule in our DFT code, with a search for lower electronic states, 2 runs (3 to 13 atoms): 18 to 42 s each on 8 vCPUs (AMD EPYC, Intel Xeon).", "HSE06-D3(BJ) single point of a molecule in our DFT code, with a search for lower electronic states, 2 runs (3 to 13 atoms): 30 to 37 s each on 8 vCPUs (Intel Xeon).", "HSE06-D3(BJ) single point in our DFT code, with a search for lower electronic states (180 atoms): 826 s on 16 vCPUs (Intel Xeon).", "rev-vdW-DF2 single points on 4 structures in our DFT code, with a search for lower electronic states (193 atoms): 1,156 s on 16 vCPUs (Intel Xeon Platinum 8259CL).", "RPBE single points on 4 structures in our DFT code, with a search for lower electronic states (193 atoms): 280 s on 16 vCPUs (Intel Xeon 6975P-C).", "HSE06-D3(BJ) single points on 4 structures in our DFT code, with a search for lower electronic states (193 atoms): 76 s on one H100.", "r²SCAN+rVV10 force constants by finite differences in our DFT code, 5 runs (180 to 193 atoms): 856 to 1,211 s each on 16 vCPUs (AMD EPYC 9755, Intel Xeon, Intel Xeon 6975P-C).", "r²SCAN+rVV10 force constants by finite differences in our DFT code, 2 runs (3 to 13 atoms): 86 to 141 s each on 8 vCPUs (Intel Xeon)."]}